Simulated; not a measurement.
{"formula": "BaPd2Se4", "space_group": "P2_1/m", "property": "surface energy and band edges", "of": {"face": "(0 1 0)", "termination": "half a plane of PdSe2, with BaPdSe2 at 1.77 Å beneath it as cut"}, "method": {"name": "r²SCAN+rVV10 on a slab", "program": "dft"}, "notes": ["The cut leaves half of one plane on each side, and a face that ends in a whole plane can have very different values.", "The cut breaks 8.1 Ba–Se (3.33 to 3.58 Å) and 6.1 Pd–Se (2.45 Å) bonds per nm², for the two new faces together.", "The slab is bare and stoichiometric. A learned potential (PET-OMat) chose its cut and starting positions, from which r²SCAN+rVV10 relaxed it, with its middle held."], "caution": "Some of these results are doubtful; see the notes after them.", "structure": {"cell": {"a": 6.961, "b": 7.073, "c": 7.579, "beta": 110.27}, "sites": [["Ba", "2e", 0.2805, 0.25, 0.4882], ["Pd", "2a", 0, 0, 0], ["Pd", "2e", 0.5192, 0.25, 0.0143], ["Se", "2e", 0.0443, 0.25, 0.7938], ["Se", "2e", 0.7863, 0.25, 0.4849], ["Se", "4f", 0.3724, 0.0018, 0.1533]], "relaxed_in": "r²SCAN+rVV10", "starting_structure": "a calculated one, made by putting other elements into a structure from the Materials Project or the Crystallography Open Database and relaxing it with the learned potential PET-OMat", "slab": {"atoms": 84, "thickness_A": 21.2, "surface_cell": {"a": 6.96, "b": 14.32, "gamma": 96.9}}}, "values": {"surface_energy_J_per_m2": null, "ionisation_energy_eV": null, "electron_affinity_eV": null}, "ground_state": {"method": "r²SCAN+rVV10", "program": "dft", "energy_above_hull_meV_per_atom": 0, "magnetic_order": "none"}, "notes_on_the_results": {"notes": ["More than 3.5 Å below the face, neighbouring atoms move 0.6 Å against each other as the slab relaxes, so it may no longer be a piece of this crystal. So its figures are unreliable, and none is given as a value.", "The remaining notes are on the crystal's structure and ground state.", "At its size, the gap in r²SCAN+rVV10 is typically 20 to 40% too narrow, by our tests, and can be under half the real one."], "on_the_method": {"known_error": "None applies, since it gives no value."}}, "run_times": {"this_property": ["The learned potential PET-OMat, first guess at the structure, which DFT may not use (14 atoms): 13 s on 4 vCPUs (AMD EPYC).", "The learned potential PET-OMat, screening and relaxations of candidate slabs, 3 runs (at most 128 atoms): from 85 s (1 face) to 8.0 min (16 faces) on 16 vCPUs, summing to 11 min.", "r²SCAN+rVV10 relaxation in a fixed cell, 12 runs (cell with vacuum): from 26 s (28 atoms, 16 k-points, 5 steps) to 3.7 min (84 atoms, 18 k-points, 8 steps) on 16 vCPUs (AMD EPYC), summing to 25 min.", "r²SCAN+rVV10 single point, 19 runs: from 9 s (14 atoms, 100 k-points) to 6.0 min (84 atoms, 32 k-points, cell with vacuum) on 16 vCPUs, summing to 22 min.", "r²SCAN+rVV10 single point with band energies, 4 runs (cell with vacuum): from 47 s (42 atoms, 20 k-points, bands at 16 k-points) to 5.5 min (84 atoms, 32 k-points, bands at 17 k-points) on 16 vCPUs (AMD EPYC), summing to 13 min.", "r²SCAN+rVV10 single point with band energies, 2 runs (14 atoms, bands at 1 k-point): 14 s (40 k-points) and 15 s (48 k-points) on 4 vCPUs (AMD EPYC).", "HSE06 single point with band energies (14 atoms, 40 k-points, bands at 2 k-points): 96 s on 16 vCPUs (Intel Xeon).", "HSE06 single point (14 atoms, 40 k-points): 2.9 min on 16 vCPUs (AMD EPYC).", "HSE06 single point, 4 runs (cell with vacuum): from 73 s (28 atoms, 9 k-points) to 23 min (56 atoms, 6 k-points) on 16 vCPUs, summing to 38 min.", "Together these used 30 vCPU-hours.", "These runs were for 5 cuts of its faces together."]}}